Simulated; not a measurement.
{"formula": "PbO2", "space_group": "C2/m", "property": "infrared spectrum", "method": {"name": "r²SCAN, from the harmonic vibrations at Γ and the Born charges", "program": "dft", "known_error": "In our tests of r²SCAN on 200 measured infrared and Raman lines of 41 crystals, half of the frequencies were within 1.6% and nine in ten within 7%, soft ones worst, but no intensity was compared with a measurement."}, "notes": ["By symmetry, the optical modes are 8Ag + 4Bg, seen in Raman spectra alone; and 4Au + 8Bu, seen in infrared spectra alone.", "Only a few kinds of bond are examined in naming a mode's motion, so it may also stretch others.", "The lines are at their harmonic, transverse frequencies. Stability away from Γ wasn't calculated. Intensities are areas, averaged over directions and for a mole of the formula as it's written. A relative one has the largest as 100, and is null where symmetry forbids the line. Brackets give the direction of the field that is absorbed. Only the main shares of the kinetic energy are given.", "The values leave out spin–orbit coupling."], "caution": "Some of these results are doubtful; see the notes after them.", "structure": {"cell": {"a": 15.581, "b": 3.396, "c": 5.018, "beta": 95.19}, "sites": [["Pb", "2a", 0, 0, 0], ["Pb", "4i", 0.3413, 0, 0.4544], ["O", "4i", 0.0903, 0, 0.351], ["O", "4i", 0.2335, 0, 0.7183], ["O", "4i", 0.4302, 0, 0.149]], "relaxed_in": "r²SCAN", "starting_structure": "a calculated one from the Open Quantum Materials Database"}, "values": {"infrared_active_lines": 12, "strongest_line_cm-1": null}, "ground_state": {"method": "r²SCAN", "program": "dft", "energy_above_hull_meV_per_atom": 45, "magnetic_order": "none"}, "notes_on_the_results": {"notes": ["In r²SCAN the gap is only 0.07 eV, under our limit of 0.1 eV, below which the response to a field may not be converged. So the spectrum's numbers are only as calculated, and none but the number of lines counts as a value.", "The Born charges, as means over directions and each element's atoms, are 4.41 for Pb and −2.20 for O. A line's dipole needn't follow from the mean Born charges, since their principal values run from 3.06 to 4.97 for Pb and from −3.41 to −1.03 for O.", "The remaining notes are on the crystal's structure and ground state.", "The crystal's relaxation moved far from the starting structure.", "The crystal lies 45 meV per atom above another structure of this formula, a measured one (COD 9014175) in space group P4_2/mnm.", "In r²SCAN, a gap as narrow as this crystal's is often half the real one, or less."]}, "run_times": {"this_property": ["r²SCAN DFPT Γ-point phonons, permittivity and Born charges with their ground state (9 atoms, 288 k-points, further k-points of its own for the field's response): 85 s on 16 vCPUs (Intel Xeon)."]}}